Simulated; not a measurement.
{"formula": "Na2Mg2O3", "space_group": "P2_1/c", "property": "electric field gradients and quadrupole couplings", "method": {"name": "r²SCAN", "program": "dft", "known_error": "In our tests on 74 crystals, 83 quadrupole couplings of various elements lay typically 10% from the measured ones, and within 25% four times in five, though small ones can be far off."}, "notes": ["The gradients are for atoms at rest. Vzz is the tensor's principal value of largest size. A coupling is the size of eQVzz/h, for the isotope's tabulated quadrupole moment Q (Stone, IAEA, INDC(NDS)-0833, 2021). A site's number counts its element's sites in the structure's order.", "The remaining notes are on the crystal's structure and ground state.", "The gap in r²SCAN is typically 20 to 30% too narrow, by our tests."], "structure": {"cell": {"a": 5.798, "b": 5.978, "c": 5.843, "beta": 117.41}, "sites": [["Na", "4e", 0.1449, 0.1511, 0.4154], ["Mg", "4e", 0.3377, 0.6173, 0.5734], ["O", "2a", 0, 0, 0], ["O", "4e", 0.3753, 0.5988, 0.2489]], "relaxed_in": "r²SCAN", "starting_structure": "a calculated one, made by putting other elements into a structure from the Materials Project or the Crystallography Open Database and relaxing it with the learned potential PET-OMat"}, "values": {"sites": {"Na": {"Vzz_1e21_V_per_m2": 2.15, "asymmetry": 0.13, "Vzz_axis": "at 79° to its shortest bond (to O)", "isotope": "23Na", "quadrupole_coupling_size_MHz": 5.42, "highest_NQR_line_MHz": 2.72}, "Mg": {"Vzz_1e21_V_per_m2": 1.74, "asymmetry": 0.49, "isotope": "25Mg", "quadrupole_coupling_size_MHz": 8.36, "highest_NQR_line_MHz": 2.41}, "O1": {"Vzz_1e21_V_per_m2": 0.86, "asymmetry": 0.33, "isotope": "17O", "quadrupole_coupling_size_MHz": 0.532, "highest_NQR_line_MHz": 0.156}, "O2": {"Vzz_1e21_V_per_m2": -1.03, "asymmetry": 0.39, "isotope": "17O", "quadrupole_coupling_size_MHz": 0.636, "highest_NQR_line_MHz": 0.186}}}, "ground_state": {"method": "r²SCAN", "program": "dft", "energy_above_hull_meV_per_atom": 45, "magnetic_order": "none"}, "notes_on_the_results": {"notes": ["Among the atoms of Na, Vzz lies along 2 different directions."]}, "run_times": {"this_property": ["r²SCAN single point with electric field gradients (14 atoms, 252 k-points): 6 s on 16 vCPUs (Intel Xeon)."]}}